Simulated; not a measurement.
{"step": "Ru(OH)* → RuO* + H*", "face": "CsCl-type RuSi(110)", "about": "Part of a network of reactions for the thermal atomic layer deposition of RuSi on itself. The slab was cut from the crystal at rev-vdW-DF2's lattice (a = 2.931 Å), and is 6.3 Å thick, with its lowest 50% of atoms held and Ru and Si outermost. In rev-vdW-DF2 it had the lowest surface energy of 8 endings of 5 low-index faces that aren't polar, each in its smallest cell, at chemical potentials midway between those of the film's equilibria with its two neighbouring solids. In rev-vdW-DF2's tests of this slab with Cl, CO and an adatom, a finer k-mesh than the energies' moved an energy of adsorption by up to 0.03 eV (1.5%), a wider cell (where the site was the same) by 0.02 eV (1.1%), and more held layers by 0.04 eV (2.2%), where the percentages are of those energies' mean size. The film is taken to be this form of the crystal, though it may grow in another, or be amorphous.", "method": "Plane-wave PAW DFT in our DFT code. rev-vdW-DF2 made the structures and vibrations, from starts that learned potentials proposed, and r²SCAN+rVV10, optB88-vdW and RPBE are single points on those structures. optB88-vdW is close kin to rev-vdW-DF2, so their agreement shows little, and RPBE has no dispersion, so it binds large fragments too weakly. A star marks what is adsorbed. Each fragment is alone in its cell on a clean face, where a film that grows is crowded and rough. Energies are electronic, with no zero-point energy unless they say so. The slab is Ru32Si32, with its lowest 32 atoms held, in a cell of 0.97 nm² by 22.5 Å, with a dipole correction. Its k-mesh is 2×2 shifted for structures and 3×3 for energies, which are extrapolated from a Gaussian smearing of 0.2 eV. Each energy had a search for lower electronic states. rev-vdW-DF2's also tested for a magnet, and the other methods have spin only where it found one. Wavenumbers are with the slab held still, so by the reduced mass the stretch of a bond to one of its atoms is too low, by up to about half where that atom is much the lighter. Reactants and products are each at their lowest found, and apart, from runs that aren't among those timed here. Atoms count as bonded within 1.22 times the sum of their covalent radii plus 0.1 Å, and hollows of different stacking aren't told apart.", "search": "The learned potential PET-MAD began 18 scans and 40 guesses with the bonds half made, and refined the lowest, which it also tried at 24 other places. Another learned potential climbed from 32 copies of the lowest tops. DFT tried 2 of the lowest paths, and a lower one may exist. Moves between sites and conformers are taken to be faster than the step. One calculator jumped between all these structures, which is the likely cause of any warning on its trajectory's energy.", "known_errors": ["Against 15 barriers of small molecules on Ru, Rh, Ir and NiAl, derived from measurements (three are those of functionals that match molecular beams, one of them RPBE), the mean absolute error was 0.41 eV (46% of the mean size) in rev-vdW-DF2, 0.50 (55%) in r²SCAN+rVV10, 0.35 (39%) in optB88-vdW and 0.16 (18%) in RPBE. On average rev-vdW-DF2 put the 7 from the gas 0.56 eV (77%) too low, the 5 splittings on the surface 0.29 eV (31%) too low and the 3 recombinations 0.28 eV (22%) too high. In rev-vdW-DF2, 29 differences between them of over 0.2 eV (0.87 on average) were 58% off, and 86% had the right sign. So rev-vdW-DF2 missed our pass mark (0.2 eV and 25%, with differences under 50% off and 85% right in sign). RPBE met it. Trends between faces are barely tested. No measured case had a halogen, a precursor or a large ligand, or was on Mo or a silicide.", "In all 26 whole reactions that were checked against tabulated enthalpies (of metal halides, carbonyls and RuO₄), all four methods put the way from the gaseous precursor to the film too far uphill, by a mean 1.6 to 1.9 eV a molecule (47% to 57% of the mean size). Their spread doesn't show this error, and how it's shared among the steps is unknown.", "A random 162 steps were searched again on PET-MAD alone, about three times as hard and from another seed. In rev-vdW-DF2 its top was over 0.1 eV lower (about 14% of a typical barrier) in 24, and that much higher in 11. Only 10 of the lower ones were converged saddles that lead to the products, and those were at most 0.5 eV lower.", "As a test of the program alone, VASP made r²SCAN+rVV10 single points on the same structures for 1099 steps of smaller fragments without spin. Its barriers differed from our DFT code's by a mean 0.004 eV (0.6% of their mean size), and by at most 0.03."], "outcome": "The top is a saddle that was converged on DFT's forces, with a negative curvature along its mode. DFT relaxations from its two sides gave the structures before and after it. Those could stop at 0.05 eV/Å, so either may be a shelf and no true minimum.", "top_above_the_reactants_eV": {"rev-vdW-DF2": 1.41, "r²SCAN+rVV10": 1.59, "optB88-vdW": 1.45, "RPBE": 1.68, "range": "0.27 eV, 18% of their mean size (0.18 eV without RPBE)"}, "reaction_energy_eV": {"rev-vdW-DF2": 0.59, "r²SCAN+rVV10": 0.69, "optB88-vdW": 0.6, "RPBE": 0.59, "range": "0.10 eV, 16% of their mean size (0.10 eV without RPBE)", "signs": "agree"}, "rates": {"about": "By transition-state theory, at kT/h over the highest in free energy of the top and the two sides, with no tunnelling, diffusion or count of equivalent paths. Where two fragments meet, a constant is per site, and is to be multiplied by both coverages. The adsorbate's atoms vibrate harmonically on a rigid slab, with imaginary modes and those under 50 cm⁻¹ raised to that, which understates the entropy of what is loosely bound.", "°C": [200, 300, 400], "forward": {"rev-vdW-DF2_zero_point_change_to_the_top_eV": -0.16, "rev-vdW-DF2_prefactor_over_the_top_at_300_°C_per_s": "9.9e+11", "log10_rate_constant_per_s": {"rev-vdW-DF2": [-1.3, 1.0, 2.7], "r²SCAN+rVV10": [-3.2, -0.5, 1.3], "optB88-vdW": [-1.8, 0.6, 2.3], "RPBE": [-4.2, -1.4, 0.6], "range": [2.9, 2.4, 2.1], "range_without_RPBE": [1.9, 1.5, 1.4]}}, "backward": {"rev-vdW-DF2_zero_point_change_to_the_top_eV": -0.05, "rev-vdW-DF2_prefactor_over_the_top_at_300_°C_per_s": "1.1e+12", "log10_rate_constant_per_s": {"rev-vdW-DF2": [3.9, 5.3, 6.3], "r²SCAN+rVV10": [3.0, 4.6, 5.7], "optB88-vdW": [3.5, 5.0, 6.0], "RPBE": [0.9, 2.9, 4.2], "range": [3.0, 2.4, 2.1], "range_without_RPBE": [0.9, 0.7, 0.6]}}}, "in_rev-vdW-DF2": {"apart": {"Ru(OH)*": "Ru to 2 Ru and 2 Si", "RuO*": "Ru to 2 Ru and 2 Si", "H*": "H to 1 Ru"}, "along_the_path": {"before": {"eV_against_the_top_on_the_structures_mesh": -0.96, "parting_O2–H3_Å": 0.98, "bonded": "Ru to 2 Ru and 2 Si; O to 1 Ru"}, "top": {"eV_against_the_top_on_the_structures_mesh": 0.0, "parting_O2–H3_Å": 1.5, "bonded": "Ru to 2 Ru and 2 Si; O to 1 Ru; H to 1 Ru"}, "after": {"eV_against_the_top_on_the_structures_mesh": -0.41, "parting_O2–H3_Å": 2.86, "bonded": "Ru to 2 Ru and 2 Si; O to 1 Ru; H to 1 Ru"}}, "at_the_top": {"bonds_to_the_slab_Å": {"Ru1–Si(s)": [2.24, 2.33], "Ru1–Ru(s)": [2.62, 2.69], "O2–Ru(s)": [2.09], "H3–Ru(s)": [1.78]}, "own_bonds_Å": {"Ru1–O2": 1.89}, "bader_charge_e": -0.93, "bader_charges_e": {"Ru1": -0.24, "O2": -0.8, "H3": 0.11}, "work_function_eV": {"clean": 5.14, "with_it": 5.13}, "d_band_centre_of_the_bonded_atoms_when_clean_eV": -1.33, "largest_move_of_a_slab_atom_Å": 0.29, "wavenumbers_cm-1": "1019i 123 174 195 281 354 599 673 1028", "structure_Å": "Ru1 0.00 0.00 1.49; O2 -0.97 1.57 1.92; H3 -0.27 2.78 1.40; Si(s) -0.99 -1.30 -0.05; Si(s) 1.08 1.47 0.03; Ru(s) -1.72 1.41 -0.02; Ru(s) 1.82 -1.05 -0.09; Ru(s) 0.04 3.71 -0.10"}}, "run_times": ["a search for a fragment's poses with the learned potential PET-MAD (67 atoms): 123 s on 16 vCPUs (Intel Xeon).", "a search for a step's saddles with the learned potential PET-MAD (67 atoms): 762 s on 16 vCPUs (AMD EPYC).", "rev-vdW-DF2 search for a saddle and its ends in our DFT code, with the learned potential PET-MAD choosing the steps (67 atoms): 517 s on 16 vCPUs (AMD EPYC).", "rev-vdW-DF2 relaxation of a slab in our DFT code (64 atoms): 22 s on 16 vCPUs (AMD EPYC).", "rev-vdW-DF2 single point on a slab in our DFT code, with a search for lower electronic states, 3 runs (64 to 67 atoms): 13 to 235 s each on 16 vCPUs (AMD EPYC).", "r²SCAN+rVV10 single point on a slab in our DFT code, with a search for lower electronic states, 2 runs (64 to 67 atoms): 57 to 103 s each on 16 vCPUs (AMD EPYC).", "optB88-vdW single point on a slab in our DFT code, with a search for lower electronic states, 2 runs (64 to 67 atoms): 25 to 41 s each on 16 vCPUs (AMD EPYC).", "RPBE single point on a slab in our DFT code, with a search for lower electronic states, 2 runs (64 to 67 atoms): 15 to 32 s each on 16 vCPUs (AMD EPYC).", "searches for saddles and their ends with a learned potential, and not DFT (67 atoms): 26 s on one shared H100.", "rev-vdW-DF2 force constants of an adsorbate by finite differences in our DFT code (67 atoms): 251 s on 16 vCPUs (AMD EPYC)."]}